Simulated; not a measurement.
{"formula": "Rb2Te3", "space_group": "Pnma", "property": "point defect", "of": {"defect": "I on Te's site", "site": ["Te", "4c", 0.2413, 0.25, 0.7822]}, "method": {"name": "HSE06 supercell at one k-point, with the atoms held where r²SCAN+rVV10 left them after a search in PBEsol, and corrected for its size", "program": "VASP 6.6.1, with our DFT code for the band gap and the permittivities, and pydefect 0.10.1 for the correction"}, "notes": ["Charges from +1 to −1 were calculated, in a supercell of 60 atoms whose images lie 10.6 Å apart. There, at one mean-value k-point, away from Γ, VASP relaxed 14 defect structures with PBEsol, and then, with r²SCAN+rVV10, the best at each charge that the defect held. A relaxation stops, often at its first step in the second functional, once it is predicted to gain under 4 meV more in the first or 8 meV in the second, and that gain is counted. One that runs out of steps may have up to 50 meV left. The size correction (after Kumagai and Oba) uses a static permittivity of 5.3 to 17.6 by axis. Of three sites it is on the one that is lowest at a charge of +1, by 0.00 and 0.90 eV in PBEsol. Its other charges were started only there, and on another site its levels may differ.", "Only the nearest neighbours are listed, so longer bonds may be left out.", "The remaining notes are on the crystal's structure and ground state.", "Without spin–orbit coupling, a narrow gap in r²SCAN+rVV10 of a compound of Sb, Te, Hg or Tl can be too wide as well as too narrow."], "caution": "Some of these results are doubtful; see the notes after them.", "structure": {"cell": {"a": 16.203, "b": 10.618, "c": 4.646}, "sites": [["Rb", "8d", 0.1234, 0.0314, 0.2188], ["Te", "4c", 0.0139, 0.25, 0.7024], ["Te", "4c", 0.2413, 0.25, 0.7822], ["Te", "4c", 0.376, 0.25, 0.1744]], "relaxed_in": "r²SCAN+rVV10", "starting_structure": "a measured one from the Crystallography Open Database"}, "values": {"host_band_gap_eV": 1.39, "stable_charges": null, "transition_levels": [{"charges": "+1/-1", "above_valence_band_eV": null, "below_conduction_band_eV": null}]}, "ground_state": {"method": "r²SCAN+rVV10", "program": "our DFT code", "energy_above_hull_meV_per_atom": 0, "magnetic_order": "none"}, "notes_on_the_results": {"notes": ["VASP then ran HSE06 on two of the defect's structures and on the perfect cell, with the atoms held. Those are the states that were stable in r²SCAN or might become so, and the hybrid hasn't tested any other charge. The valence-band top is the perfect cell's highest level, moved by r²SCAN's step from its k-point to the true top, and the gap of 1.4 eV is HSE06's by our DFT code. These values leave out spin–orbit coupling, which hardly changes the ground state's gap.", "As the Fermi level rises through the gap, the defect's charge seems to go from +1 to −1. (+1/−1) isn't settled: at a charge of 0, not every starting structure settled in the search for a distortion that traps its electron. Whatever that state's energy, the charges +1 and −1 cross 0.76 eV above the valence-band top and 0.62 eV below the conduction-band bottom, so the donor level is at least that deep. The charge of −1 may not be stable at all, since the state at a charge of 0 may lie lower.", "Counting from the valence-band top, the study from r²SCAN+rVV10's energies, in the same gap, has (+1/−1) unsettled at 0.73 eV.", "At a charge of +1, it has 3 Te at 3.37 to 3.88 Å and 6 Rb at 3.64 to 3.94 Å, where Te had 3 Te at 2.84 to 3.70 Å and 6 Rb at 3.63 to 3.99 Å. At a charge of −1, it has 3 Te at 3.53 to 4.19 Å and 6 Rb at 3.58 to 3.84 Å, where Te had 3 Te at 2.84 to 3.70 Å and 6 Rb at 3.63 to 3.99 Å, and one Te atom has moved 1.4 Å away from the defect's site.", "Not every starting structure settled in the search for a distortion that traps an electron at a charge of +1, so a lower state at a charge of 0 may have been missed."], "on_the_method": {"known_error": "Twenty donors' levels were 0.13 eV from measured ones on average, but the eight deeper than 0.1 eV were 0.3 off and the worst 1.2."}}, "run_times": {"this_property": ["Our DFT code, r²SCAN single point, 2 runs (20 atoms): 14 s (16 k-points) and 23 s (48 k-points) on 4 vCPUs.", "Our DFT code, r²SCAN single point with band energies, 4 runs (20 atoms, 36 k-points): from 42 s (bands at 4 k-points) to 93 s (bands at 19 k-points) on 4 vCPUs, summing to 5.1 min.", "Our DFT code, HSE06 single point with band energies (20 atoms, 10 k-points, bands at 4 k-points): 2.5 min on 32 vCPUs (Intel Xeon).", "Our DFT code, r²SCAN single point with band energies (20 atoms, 30 k-points, bands at 4 k-points): 60 s on 4 vCPUs (Intel Xeon).", "Our DFT code, r²SCAN DFPT Γ-point phonons, permittivity and Born charges with their ground state (20 atoms, 36 k-points, 108-point k-mesh for the density and further k-points of its own for the field's response): 11 min on 16 vCPUs (Intel Xeon).", "pydefect, finite-size charge corrections, 28 runs: 2 to 7 s each on 4 vCPUs (AMD EPYC), summing to 88 s.", "Its runs, timed or not, include those on the perfect crystal, and the semilocal search for the defect's structures."]}}